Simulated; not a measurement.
{"formula": "Ti2AuSn", "space_group": "I4/mmm", "property": "optical response and colour of a metal", "method": {"name": "r²SCAN", "program": "dft", "known_error": "In our tests on 21 metals, its reflectance near 633 nm missed the measured one by 4 percentage points in the median, but by 19 to 28 in copper, TiN and AuAl₂, and in an earlier test by 38 in VN."}, "notes": ["The spectrum is that of independent particles, without local fields or spin–orbit coupling. The free electrons' damping isn't calculated, but taken as 0.1 eV. The transitions between bands are smeared by 0.1 eV, and their lifetimes, which would smooth peaks and dips, are left out.", "A reflectance is a flat surface's at normal incidence, and the colour is that of its mirror reflection in daylight. They and ε are means over polarisations. The film is free-standing and has that mean ε, and the sunlight is AM1.5G. The sphere is far smaller than the wavelength, and a value for a range is a mean over photon energy.", "r²SCAN puts the filled d bands of Au too high, so any transitions from them begin too low, in a true metal by some tenths of an eV. These are the figures of the magnetic order that is given, and can change much with that order. The plasma energy and colour can be far off if the moments are false.", "The lowest plasmon is taken as the first energy at which ε₁ rises through zero with an ε₂ under 2, or under 5 if that zero is sharp. The strongest peak of energy loss can lie far higher. Over 8 eV ε₁ often grazes zero, so the plasmon can be many eV wide, and another zero could have counted. Its energy hasn't been tested against measurement.", "The remaining notes are on the crystal's structure and ground state.", "r²SCAN can give a metal moments that are too large, or that the real one lacks, and can choose the wrong order."], "values": {"unscreened_plasma_energy_of_free_electrons_eV": 3.46, "least_unscreened_plasma_energy_over_polarisations_eV": 1.44, "polarisation_of_plasmon_and_onset": "across c", "lowest_plasmon_eV": 14.48, "interband_onset_eV": null, "reflectance_percent": {"450 nm": 49, "550 nm": 52, "633 nm": 53, "650 nm": 53}, "permittivity_at_633_nm": {"ε1": 3.4, "ε2": 22}, "interband_ε2": {"0.5 eV": 16, "0.75 eV": 20, "1 eV": 22, "1.25 eV": 25, "1.5 eV": 26, "2 eV": 21, "3 eV": 13, "5 eV": 14}, "colour_CIELAB": {"L*": 77, "a*": 0, "b*": 3, "C*": 3}, "sunlight_absorbed_by_an_opaque_piece_percent": 48, "daylight_through_a_10_nm_film_percent": 23, "width_of_hyperbolic_range_eV": 0.06, "absorption_of_a_small_sphere_in_water_um2_per_um3": {"400 to 700 nm": 15, "700 to 1350 nm": 4.2}, "mean_interband_ε2_from_800_to_2500_nm": 22}, "structure": {"cell": {"a": 4.112, "c": 8.497}, "sites": [["Ti", "4d", 0, 0.5, 0.25], ["Au", "2a", 0, 0, 0], ["Sn", "2b", 0, 0, 0.5]], "relaxed_in": "r²SCAN", "starting_structure": "a calculated one from the Alexandria database"}, "ground_state": {"method": "r²SCAN", "program": "dft", "energy_above_hull_meV_per_atom": 0, "magnetic_order": "antiferromagnetic"}, "notes_on_the_results": {"notes": ["The free electrons' plasma energy is 3.46 eV (4.1 across c and 1.4 along c). The plasmon is given for light polarised across c, where the crystal conducts best. That polarisation's ε₁ first rises through zero at 0.76 eV, but with an ε₂ of 21 that is too damped to count as a plasmon. The lowest zero that is sharp, or has little loss, is the plasmon at 14.48 eV.", "Up to 8 eV, the mean ε₂ of the transitions between bands has local peaks of 26 at 1.5 eV and 16 at 4.8 eV. For light polarised across c, the ε₂ of the transitions between bands is already over 1 at 0.3 eV, the lowest energy that is looked at, so no onset is given. A clear window, in which it stays under 1 just above the plasmon, is looked for only where the plasmon lies under 5 eV.", "At 633 nm, depending on the polarisation, it reflects 51% across c and 55% along c, a contrast of 4 points.", "Between 0.5 and 5 eV, a small sphere of it in water absorbs with its most prominent peak at 3.24 eV, where its cross-section for each volume is 28 μm² per μm³ and ε is 1.2 + 8.7i for the polarisation that absorbs most. The sphere's plasmon needs ε₁ near −3.5 and a small ε₂.", "From 0.46 eV to 0.52 eV the crystal is hyperbolic: ε₁ is negative for one polarisation and positive for another, and in both larger in size than ε₂. The loss matters least at 0.49 eV, where ε is −34 + 29i across c and 23 + 20i along c. Its lower end is set by the positive ε₁, and just beyond it ε is 21 + 22i along c. Its upper end is set by the negative ε₁, and just beyond it ε is −25 + 26i across c."]}, "run_times": {"this_property": ["r²SCAN single point with independent-particle optics (8 atoms, 576 k-points, 121 bands, k·p interpolation between the k-points, spin-polarised): 3.3 min on 4 vCPUs (AMD EPYC)."]}}